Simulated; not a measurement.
{"formula": "Rb6LuS4", "space_group": "P6_3mc", "property": "electric field gradients and quadrupole couplings", "method": {"name": "r²SCAN+rVV10", "program": "dft", "known_error": "These runs use's own PAW data, which differ from the ground state's."}, "notes": ["The gradients are for atoms at rest. Vzz is the tensor's principal value of largest size. A coupling is the size of eQVzz/h, for the isotope's tabulated quadrupole moment Q (Stone, IAEA, INDC(NDS)-0833, 2021). A site's number counts its element's sites in the structure's order.", "Spin–orbit coupling is left out, which can move the gradients at and beside Lu. In our tests it moved some heavy elements' by next to nothing, and Bi's in Bi₂Se₃ by over half."], "caution": "Some of these results are doubtful; see the notes after them.", "values": {"sites": {"Rb1": {"Vzz_1e21_V_per_m2": 3.95, "asymmetry": 0.14, "Vzz_axis": "at 64° to its shortest bond (to S)", "isotope": "87Rb", "quadrupole_coupling_size_MHz": 12.8, "highest_NQR_line_MHz": 6.4}, "Rb2": {"Vzz_1e21_V_per_m2": -3.78, "asymmetry": 0.02, "Vzz_axis": "at 88° to its shortest bond (to S)", "isotope": "87Rb", "quadrupole_coupling_size_MHz": 12.2, "highest_NQR_line_MHz": 6.1}, "Lu": {"Vzz_1e21_V_per_m2": -1.12, "asymmetry": 0.0, "isotope": "175Lu", "quadrupole_coupling_size_MHz": 94.3, "highest_NQR_line_MHz": 20.2}, "S1": {"Vzz_1e21_V_per_m2": -2.59, "asymmetry": 0.0, "isotope": "33S", "quadrupole_coupling_size_MHz": 4.34, "highest_NQR_line_MHz": 2.17}, "S2": {"Vzz_1e21_V_per_m2": -1.95, "asymmetry": 0.33, "isotope": "33S", "quadrupole_coupling_size_MHz": 3.28, "highest_NQR_line_MHz": 1.67}}}, "structure": {"cell": {"a": 10.696, "c": 7.925}, "sites": [["Rb", "6c", 0.1334, 0.8666, 0], ["Rb", "6c", 0.4687, 0.5313, 0.3072], ["Lu", "2b", "1/3", "2/3", 0.7082], ["S", "2b", "1/3", "2/3", 0.0282], ["S", "6c", 0.2046, 0.7954, 0.6014]], "relaxed_in": "r²SCAN+rVV10", "starting_structure": "a guess, made by putting other elements into another crystal's structure, and relaxing or resizing it with learned potentials"}, "ground_state": {"method": "r²SCAN+rVV10", "program": "dft", "energy_above_hull_meV_per_atom": 10, "magnetic_order": "none"}, "notes_on_the_results": {"notes": ["At Lu, S1 and S2, a coarser mesh of k-points may change the gradient by up to a quarter, or by 0.04 × 10²¹ V/m² where it is small.", "The remaining notes are on the crystal's structure and ground state.", "The ground state's bands, in r²SCAN+rVV10, touch or overlap only slightly, and that functional can close a real gap."]}, "run_times": {"this_property": ["r²SCAN+rVV10 single point with electric field gradients (22 atoms, 288 k-points): 3.4 min on 4 vCPUs (Intel Xeon).", "r²SCAN+rVV10 single point with electric field gradients on a coarser k-mesh as a check (22 atoms, 175 k-points): 2.4 min on 4 vCPUs (Intel Xeon).", "Together these used 23 vCPU-minutes."]}}